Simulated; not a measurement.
{"formula": "NbRhAs2", "space_group": "Pnma", "property": "Bader charges", "method": {"name": "r²SCAN, with Bader's analysis of the density", "program": "our DFT code", "known_error": "In our tests on over 100 crystals, our DFT code's and VASP's mean charges of an element differed by 0.01 e in the median, and by about 0.3 e at most, in perchlorates, where our DFT code's match a calculation with all the electrons."}, "notes": ["Sites are numbered by element in the order of the structure's list, and are given only where an element's atoms differ by 0.05 e or more.", "A Bader charge is not an oxidation state: in a salt it's usually smaller, and in an alloy it also counts how the atoms share the space.", "Our own script averages the atoms' charges, and gives any maximum of the density on a bond between two like atoms of a non-metal or metalloid to those atoms.", "Electrons between the atoms, as in an electride, count as an atom's unless the density has a maximum there."], "structure": {"cell": {"a": 5.705, "b": 3.558, "c": 12.856}, "sites": [["Nb", "4c", 0.0033, 0.25, 0.1721], ["Rh", "4c", 0.0078, 0.25, 0.4093], ["As", "4c", 0.1601, 0.25, 0.6964], ["As", "4c", 0.1871, 0.25, 0.9623]], "relaxed_in": "r²SCAN", "starting_structure": "a calculated one from the Alexandria database"}, "values": {"mean_charges_e": {"Nb": 1.27, "Rh": -0.28, "As": -0.5}, "charges_of_unlike_sites_e": {"As1": -0.6, "As2": -0.4}, "mean_basin_volumes_Å3": {"Nb": 13.7, "Rh": 16.1, "As": 17.7}}, "ground_state": {"method": "r²SCAN", "program": "our DFT code", "energy_above_hull_meV_per_atom": 15, "magnetic_order": "none"}, "run_times": {"this_property": ["Our DFT code, r²SCAN single point with Bader charges (16 atoms, 360 k-points): 22 s on 16 vCPUs (AMD EPYC)."]}}